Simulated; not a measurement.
{"formula": "RbKTl2O2", "space_group": "Cm", "property": "Bader charges", "method": {"name": "r²SCAN, with Bader's analysis of the density", "program": "our DFT code", "known_error": "In our tests on over 100 crystals, our DFT code's and VASP's mean charges of an element differed by 0.01 e in the median, and by about 0.3 e at most, in perchlorates, where our DFT code's match a calculation with all the electrons."}, "notes": ["A Bader charge is not an oxidation state: in a salt it's usually smaller, and in an alloy it also counts how the atoms share the space.", "Our own script averages the atoms' charges, and gives any maximum of the density on a bond between two like atoms of a non-metal or metalloid to those atoms.", "The values leave out spin–orbit coupling.", "The remaining notes are on the crystal's structure and ground state.", "The gap in r²SCAN is typically 20 to 30% too narrow, by our tests."], "structure": {"cell": {"a": 13.361, "b": 3.657, "c": 6.336, "beta": 106.65}, "sites": [["Rb", "2a", 0, 0, 0], ["K", "2a", 0.2564, 0, 0.6928], ["Tl", "2a", 0.48, 0, 0.491], ["Tl", "2a", 0.7635, 0, 0.1929], ["O", "2a", 0.3709, 0, 0.1298], ["O", "2a", 0.871, 0, 0.556]], "relaxed_in": "r²SCAN", "starting_structure": "a calculated one from the Open Quantum Materials Database"}, "values": {"mean_charges_e": {"Rb": 0.79, "K": 0.81, "Tl": 0.46, "O": -1.25}, "mean_basin_volumes_Å3": {"Rb": 26.6, "K": 21.9, "Tl": 34.5, "O": 15.4}}, "ground_state": {"method": "r²SCAN", "program": "our DFT code", "energy_above_hull_meV_per_atom": 4, "magnetic_order": "none"}, "run_times": {"this_property": ["Our DFT code, r²SCAN single point with Bader charges (6 atoms, 240 k-points): 29 s on 4 vCPUs (Intel Xeon)."]}}